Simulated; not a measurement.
{"formula": "Li5TaO5", "space_group": "C2/c", "property": "Seebeck coefficient against doping and temperature", "of": {"carriers": "electrons"}, "method": {"name": "Boltzmann equation at a constant relaxation time, on HSE06's bands with spin–orbit coupling, as our own script fitted them to its levels and r²SCAN's", "program": "The DFT code and BoltzTraP2 26.3.1", "known_error": "In our only tests with gaps over 1 eV in r²SCAN, on three oxides and TiCoSb, whose gaps reach 2.2 eV, it fell short of all 14 measured coefficients, typically by a third. Our checks add no k-points between the lines that a note describes, so a value can occasionally be off by several times what they show, above all where many bands cross near an edge, as in a supercell."}, "notes": ["Each mass is that of one parabolic band with as many electrons and the same conductivity or Seebeck coefficient.", "The values without an axis are for grains of all orientations side by side. In so low a symmetry the axes are the conductivity's principal ones, which are found anew at each doping and temperature.", "While one sign of carrier conducts, the coefficient depends on how the relaxation time changes with energy, and not on its length. The second set of values has scattering in proportion to the density of states, which in doped crystals missed measurements by more, nearly always falling short, and sometimes had the wrong sign.", "The highest power factor is sought among the dopings of 10¹⁷ to 10²¹ per cm³ that give the coefficient the carriers' own sign, and leave the Fermi level within 0.5 eV of the gap.", "Doping only moves the Fermi level in the static crystal's bands, which is crude at 10²¹ per cm³. Phonon drag and polarons are left out, and whether the crystal can be so doped or so heated isn't calculated.", "The remaining notes are on the crystal's structure and ground state.", "In a wide-gap oxide of Ti, V, Nb, Ta, Mo or W, the gap in r²SCAN is typically 0 to 15% below the measured edge of absorption, by our tests."], "caution": "The crystal's structure or ground state is in some doubt; see the notes after the results.", "values": {"net_doping_per_cm3": [1e+18, 1e+19, 1e+20, 1e+21], "seebeck_coefficient_microvolt_per_K": {"300 K": [-457, -263, -99, -22], "600 K": [-548, -351, -167, -47], "900 K": [-602, -405, -214, -72]}, "seebeck_coefficient_with_scattering_by_density_of_states_microvolt_per_K": {"300 K": [-410, -218, -66, -2], "600 K": [-497, -301, -121, -7], "900 K": [-547, -350, -161, -16]}, "seebeck_coefficient_by_axis_microvolt_per_K": {"best conducting": {"300 K": [-458, -264, -99, -24], "600 K": [-549, -352, -168, -47], "900 K": [-603, -406, -216, -71]}, "second": {"300 K": [-457, -263, -99, -28], "600 K": [-550, -353, -170, -58], "900 K": [-608, -411, -222, -89]}, "third": {"300 K": [-455, -261, -96, null], "600 K": [-544, -347, -162, -30], "900 K": [-594, -396, -205, -47]}}, "conductivity_over_relaxation_time_1e18_per_ohm_m_s": {"300 K": [0.037, 0.37, 3.5, 27], "600 K": [0.035, 0.35, 3.4, 26], "900 K": [0.033, 0.33, 3.2, 25]}, "conductivity_over_relaxation_time_by_axis_1e18_per_ohm_m_s": {"best conducting": {"300 K": [0.046, 0.45, 4.4, 34], "600 K": [0.044, 0.44, 4.3, 33], "900 K": [0.041, 0.41, 4.0, 32]}, "second": {"300 K": [0.033, 0.33, 3.2, 27], "600 K": [0.032, 0.32, 3.1, 27], "900 K": [0.031, 0.31, 3.0, 26]}, "third": {"300 K": [0.031, 0.31, 3.0, 19], "600 K": [0.029, 0.29, 2.8, 18], "900 K": [0.027, 0.27, 2.6, 17]}}, "fermi_level_above_the_conduction_band_bottom_eV": {"300 K": [-0.07, -0.01, 0.1, 0.41], "600 K": [-0.2, -0.08, 0.07, 0.4], "900 K": [-0.35, -0.17, 0.03, 0.38]}, "conductivity_mass_in_electron_masses": {"300 K": [0.76, 0.77, 0.8, 1.0], "600 K": [0.8, 0.81, 0.83, 1.1], "900 K": [0.85, 0.86, 0.88, 1.1]}, "seebeck_mass_in_electron_masses": {"300 K": [0.75, 0.75, 0.76, 0.74], "600 K": [0.76, 0.76, 0.77, 0.79], "900 K": [0.77, 0.78, 0.78, 0.82]}, "highest_power_factor_over_relaxation_time_1e10_W_per_m_K2_s": {"300 K": 3.6, "600 K": 9.7, "900 K": 17}, "doping_at_that_power_factor_per_cm3": {"300 K": 5e+19, "600 K": 2e+20, "900 K": 3e+20}, "seebeck_coefficient_at_that_power_factor_microvolt_per_K": {"300 K": -136, "600 K": -138, "900 K": -145}, "gap_of_these_bands_eV": 5.5}, "structure": {"cell": {"a": 5.664, "b": 9.209, "c": 8.971, "beta": 104.5}, "sites": [["Li", "4e", 0, 0.1703, 0.25], ["Li", "8f", 0.1243, 0.3256, 0.0601], ["Li", "8f", 0.1583, 0.1148, 0.5415], ["Ta", "4e", 0, 0.5875, 0.25], ["O", "4e", 0, 0.3855, 0.25], ["O", "8f", 0.1586, 0.3312, 0.6061], ["O", "8f", 0.1871, 0.1127, 0.0883]], "relaxed_in": "r²SCAN", "starting_structure": "a calculated one from the Materials Project"}, "ground_state": {"method": "r²SCAN", "program": "dft", "energy_above_hull_meV_per_atom": 42, "magnetic_order": "none"}, "notes_on_the_results": {"notes": ["The bands are r²SCAN's, corrected by a fit to HSE06's own levels at 38 k-points. Near the edges the fit misses a point that is left out of it by about 3 meV, on average.", "The bands have a gap of 5.50 eV, against a gap of 4.42 eV in r²SCAN with spin–orbit coupling.", "Within 0.3 eV of their bottom, the conduction bands have minima at Γ (one valley).", "The sums count the calculated bands' states within 1.2 eV of the band edges, with BoltzTraP2's limit on the Fermi function's argument (fd._FD_XMAX) set to 60. For the second set, our script finds the mean squared velocity at each energy in bins of 0.005 meV, on up to eight randomly shifted k-meshes.", "BoltzTraP2 interpolated the bands from 545 k-points that symmetry leaves distinct, and misses further points near the edges by about 1 meV. The crystal's lattice planes lie up to 8.7 Å apart, so each k-point near a band edge was put on a line of 16 across the zone, at right angles to those planes. As a check, the sums were repeated with lines of half as many, and with a Fourier series that is smoother from one line to the next, each time with other random shifts. That changes the given tables of Seebeck coefficients and conductivities by 5% or less, with a coefficient's size taken as at least 86 μV/K and at most 500. Any that it changes by over 5%, or doesn't give, is null, as is an axis's coefficient wherever its conductivity is. So is any mass or power factor that rests on one, or itself changes by over 10%, or whose best doping isn't settled.", "The remaining notes are on the crystal's structure and ground state.", "Another structure of this formula, one from the Materials Project in space group C2/m, lies 38 meV per atom below the crystal."]}, "run_times": {"this_property": ["r²SCAN+SOC single point with band energies, 6 runs (22 atoms, 45 k-points): from 12 s (bands at 5 k-points) to 67 s (bands at 81 k-points) on 16 vCPUs, summing to 2.8 min.", "Gaussian-process model of a hybrid's correction to the bands, 3 runs: 2 to 3 s each on 4 vCPUs (AMD EPYC), summing to 7 s.", "HSE06+SOC single point with band energies, 2 runs (22 atoms, 18 k-points, light settings): 70 s (bands at 12 k-points) and 3.0 min (bands at 18 k-points) on 16 vCPUs (Intel Xeon).", "r²SCAN+SOC single point with band energies, 3 runs (22 atoms, 45 k-points, bands at 118 k-points): 48 to 71 s each on 16 vCPUs (Intel Xeon), summing to 3.0 min.", "BoltzTraP2, band interpolation and Boltzmann transport, 3 runs (22 atoms, 14 bands): from 33 s (293 irreducible k-points) to 44 s (545 irreducible k-points) on 4 vCPUs (Intel Xeon), summing to 2.0 min.", "BoltzTraP2, band interpolation and search for valleys (22 atoms, 14 bands, 197 irreducible k-points): 4 s on 4 vCPUs (Intel Xeon).", "Together these used 2.8 vCPU-hours."]}}